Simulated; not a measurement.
{"material": "β-Al₁.₂₅Ga₀.₇₅O₃/β-Al₀.₇₅Ga₁.₂₅O₃ on β-Al₀.₇₅Ga₁.₂₅O₃(−201)", "family": "junctions of β-Ga₂O₃'s alloys", "design": {"substrate": "beta-Al0.75Ga1.25O3", "face": "-201", "first": "beta-Al1.25Ga0.75O3", "second": "beta-Al0.75Ga1.25O3"}, "junction": "β-Al₁.₂₅Ga₀.₇₅O₃/β-Al₀.₇₅Ga₁.₂₅O₃ on β-Al₀.₇₅Ga₁.₂₅O₃(−201)", "structure": "β-gallia", "substrate": "β-Al₀.₇₅Ga₁.₂₅O₃", "face": "(−201)", "method": {"program": "dft", "version": "0.2.0 for most permittivities and relaxations of superlattices", "settings": "PAW at 520 eV. Each layer is relaxed in r²SCAN as a strained bulk crystal. Its band edges are those of a dielectric-dependent hybrid, which is PBE0 with its share of exact exchange set once to the inverse of the layer's electronic permittivity in r²SCAN. r²SCAN adds the shifts from a finer k-mesh and from spin–orbit coupling. The potentials at the atoms of an r²SCAN superlattice line up the two layers, whose middles are held while the interfaces relax, and the barriers are the mean of its two interfaces'."}, "check_against_measurements": {"summary": "The barrier for electrons was compared with 10 measured junctions of β-(Al,Ga)₂O₃ on β-Ga₂O₃ (Bhuiyan et al., 2020, 2021 and 2023; Wakabayashi et al., 2018), each a valence offset from photoemission plus measured gaps, with up to 52% Al, which was rounded to eighths. Its mean error was 0.07 eV in a value and 0.12 eV in a change between two junctions, but nine of the ten come from one laboratory and are uncertain by 0.15 to 0.2 eV, and four are on (100), which isn't offered here since its calculated value depends by up to 0.2 eV on where the alloy's cell is cut. The barrier for holes, on which the type of alignment rests, failed its check, and the face's effect, alloys with In or more Al, other substrates and the gaps are unchecked.", "properties": {"barrier for electrons": {"bar": "met", "least_change_taken_as_resolved": "0.2 eV"}}, "failed": {"barrier for holes": "an error in a change of 0.133 eV, against a bar of 0.06 and 0.125 for predicting no change"}}, "warnings": "An alloy is one small ordered cell, the interfaces are undoped, and the atoms don't vibrate. Whether a layer could be grown, or would relax its strain, separate or take another structure, is untested.", "definitions": "The barrier for electrons is the second layer's conduction edge less the first's, and that for holes is the first's valence edge less the second's. Of the four methods, the last is the result, and the only one that the check against measurements speaks of. The substrate only sets the lattice in the plane. Strain is positive under tension, against a lattice that in an alloy is interpolated linearly between calculated ones.", "barriers_from_the_first_layer_into_the_second_eV": {"r²SCAN": {"electrons": -0.44, "holes": -0.015}, "HSE06": {"electrons": -0.41, "holes": -0.034}, "dielectric-dependent hybrid": {"electrons": -0.477, "holes": -0.155}, "that hybrid with spin–orbit coupling": {"electrons": -0.477, "holes": -0.155}}, "calculated_alignment": "straddling (type I)", "layers": [{"material": "β-Al₁.₂₅Ga₀.₇₅O₃", "is_an_ordered_model_of_an_alloy": true, "strains_along_the_cell_vectors_in_the_plane_percent": [0.95, 1.12], "principal_strains_in_the_plane_percent": [0.95, 1.12], "strain_along_the_growth_percent": -0.71, "mean_bonds_A": {"Al–O": 1.942, "Al–O in tetrahedra": 1.789, "Ga–O in tetrahedra": 1.843}, "electronic_permittivity_r2scan": 3.26, "share_of_exact_exchange": 0.307, "orbitals_of_the_edges_r2scan": {"valence": {"O 2p": 0.978, "Al 3p": 0.007, "Ga 4p": 0.007}, "conduction": {"O 2s": 0.307, "O 2p": 0.063, "Al 3s": 0.243, "Ga 4s": 0.376, "Ga 4p": 0.006}}, "gap_eV": {"r²SCAN": 4.116, "HSE06": 5.239, "dielectric-dependent hybrid": 6.578, "that hybrid with spin–orbit coupling": 6.578}, "structure_before_relaxing_A": {"symbols": ["O", "O", "O", "O", "O", "O", "O", "O", "O", "O", "O", "O", "Al", "Al", "Al", "Al", "Al", "Ga", "Ga", "Ga"], "cell": [[14.530355, 0.0, 0.0], [0.0, 2.991, 0.0], [3.336202, 0.0, 4.565992]], "positions": [[3.237707, 0.0, 0.99082], [10.502885, 1.4955, 0.99082], [12.866811, 0.0, 1.004518], [5.601634, 1.4955, 1.004518], [8.09115, 0.0, 1.209988], [15.356327, 1.4955, 1.209988], [9.775408, 0.0, 3.356004], [2.51023, 1.4955, 3.356004], [4.999746, 0.0, 3.561474], [12.264924, 1.4955, 3.561474], [14.62885, 0.0, 3.575172], [7.363673, 1.4955, 3.575172], [4.960338, 0.0, 0.027396], [12.225516, 1.4955, 0.027396], [12.90622, 0.0, 4.538596], [5.641042, 1.4955, 4.538596], [14.507061, 0.0, 1.757907], [7.241884, 1.4955, 1.757907], [3.359496, 0.0, 2.808085], [10.624674, 1.4955, 2.808085]]}, "structure_after_relaxing_A": {"symbols": ["O", "O", "O", "O", "O", "O", "O", "O", "O", "O", "O", "O", "Al", "Al", "Al", "Al", "Al", "Ga", "Ga", "Ga"], "cell": [[14.530355, 0.0, 0.0], [0.0, 2.991, 0.0], [3.400135, 0.0, 4.561492]], "positions": [[3.249731, -0.0, 0.975117], [10.560641, 1.4955, 0.95568], [12.936346, -0.0, 0.956943], [5.588854, 1.4955, 0.971198], [8.166638, -0.0, 1.159987], [15.351067, 1.4955, 1.208008], [9.768862, 0.0, 3.393295], [2.50846, 1.4955, 3.375712], [5.050371, 0.0, 3.629187], [12.335211, 1.4955, 3.589908], [14.666368, -0.0, 3.541921], [7.382665, 1.4955, 3.599613], [4.925892, -0.0, 0.010716], [12.233141, 1.4955, 0.01435], [13.009988, -0.0, 4.526999], [5.695576, 1.4955, 4.581751], [14.534619, -0.0, 1.736166], [7.260431, 1.4955, 1.732517], [3.40831, 0.0, 2.832239], [10.671735, 1.4955, 2.823607]]}}, {"material": "β-Al₀.₇₅Ga₁.₂₅O₃", "is_an_ordered_model_of_an_alloy": true, "strains_along_the_cell_vectors_in_the_plane_percent": [0.0, 0.0], "principal_strains_in_the_plane_percent": [-0.0, 0.0], "strain_along_the_growth_percent": -0.1, "mean_bonds_A": {"Al–O": 1.936, "Ga–O": 1.988, "Ga–O in tetrahedra": 1.843}, "electronic_permittivity_r2scan": 3.45, "share_of_exact_exchange": 0.29, "orbitals_of_the_edges_r2scan": {"valence": {"O 2p": 0.985, "Ga 4p": 0.005}, "conduction": {"O 2s": 0.309, "O 2p": 0.052, "Al 3s": 0.131, "Ga 4s": 0.496, "Ga 4p": 0.011}}, "gap_eV": {"r²SCAN": 3.66, "HSE06": 4.795, "dielectric-dependent hybrid": 5.946, "that hybrid with spin–orbit coupling": 5.946}, "structure_before_relaxing_A": {"symbols": ["O", "O", "O", "O", "O", "O", "O", "O", "O", "O", "O", "O", "Al", "Al", "Al", "Ga", "Ga", "Ga", "Ga", "Ga"], "cell": [[14.530355, 0.0, 0.0], [0.0, 2.991, 0.0], [3.385299, 0.0, 4.632968]], "positions": [[3.248361, 0.0, 1.005354], [10.513539, 1.4955, 1.005354], [12.877612, 0.0, 1.019253], [5.612435, 1.4955, 1.019253], [8.104161, 0.0, 1.227737], [15.369338, 1.4955, 1.227737], [9.811494, 0.0, 3.405232], [2.546316, 1.4955, 3.405232], [5.038042, 0.0, 3.613715], [12.30322, 1.4955, 3.613715], [14.667293, 0.0, 3.627614], [7.402115, 1.4955, 3.627614], [4.960633, 0.0, 0.027798], [12.22581, 1.4955, 0.027798], [12.955022, 0.0, 4.60517], [5.689844, 1.4955, 4.60517], [14.525964, 0.0, 1.783693], [7.260786, 1.4955, 1.783693], [3.389691, 0.0, 2.849275], [10.654869, 1.4955, 2.849275]]}, "structure_after_relaxing_A": {"symbols": ["O", "O", "O", "O", "O", "O", "O", "O", "O", "O", "O", "O", "Al", "Al", "Al", "Ga", "Ga", "Ga", "Ga", "Ga"], "cell": [[14.530355, 0.0, 0.0], [0.0, 2.991, 0.0], [3.400521, 0.0, 4.628432]], "positions": [[3.30967, 0.0, 0.994753], [10.526318, 1.4955, 0.982603], [12.834397, -0.0, 0.978918], [5.634833, 1.4955, 0.960119], [8.169045, 0.0, 1.182758], [15.360986, 1.4955, 1.227506], [9.8053, -0.0, 3.434029], [2.484956, 1.4955, 3.448202], [5.045554, 0.0, 3.590169], [12.34493, 1.4955, 3.650314], [14.651813, -0.0, 3.663766], [7.463234, 1.4955, 3.630323], [4.983233, 0.0, 0.006579], [12.187072, 1.4955, 0.017286], [12.986384, 0.0, 4.624654], [5.713188, 1.4955, 4.613588], [14.468438, -0.0, 1.803399], [7.278857, 1.4955, 1.768512], [3.368653, -0.0, 2.856913], [10.691898, 1.4955, 2.849924]]}}], "superlattice": {"thicknesses_A": {"β-Al₀.₇₅Ga₁.₂₅O₃": 13.9, "β-Al₁.₂₅Ga₀.₇₅O₃": 13.7}, "atoms_held": [1, 4, 7, 10, 13, 16, 19, 22, 25, 28, 31, 34, 37, 40, 43, 46, 49, 52, 55, 58, 61, 64, 67, 70, 73, 76, 79, 82, 85, 88, 91, 94, 97, 100, 103, 106, 109, 112, 115, 118], "structure_before_relaxing_A": {"symbols": ["O", "O", "O", "O", "O", "O", "O", "O", "O", "O", "O", "O", "O", "O", "O", "O", "O", "O", "O", "O", "O", "O", "O", "O", "O", "O", "O", "O", "O", "O", "O", "O", "O", "O", "O", "O", "Al", "Al", "Al", "Al", "Al", "Al", "Al", "Al", "Al", "Ga", "Ga", "Ga", "Ga", "Ga", "Ga", "Ga", "Ga", "Ga", "Ga", "Ga", "Ga", "Ga", "Ga", "Ga", "O", "O", "O", "O", "O", "O", "O", "O", "O", "O", "O", "O", "O", "O", "O", "O", "O", "O", "O", "O", "O", "O", "O", "O", "O", "O", "O", "O", "O", "O", "O", "O", "O", "O", "O", "O", "Al", "Al", "Al", "Al", "Al", "Al", "Al", "Al", "Al", "Al", "Al", "Al", "Al", "Al", "Al", "Ga", "Ga", "Ga", "Ga", "Ga", "Ga", "Ga", "Ga", "Ga"], "cell": [[14.530355, 0.0, 0.0], [0.0, 2.991, 0.0], [5.871613, 0.0, 27.569772]], "positions": [[3.30967, 0.0, 0.994753], [6.710191, 0.0, 5.623185], [10.110712, 0.0, 10.251617], [10.526318, 1.4955, 0.982603], [13.926839, 1.4955, 5.611035], [2.797005, 1.4955, 10.239467], [12.834397, 0.0, 0.978918], [1.704563, 0.0, 5.60735], [5.105084, 0.0, 10.235782], [5.634833, 1.4955, 0.960119], [9.035354, 1.4955, 5.588551], [12.435875, 1.4955, 10.216983], [8.169045, 0.0, 1.182758], [11.569566, 0.0, 5.81119], [14.970087, 0.0, 10.439622], [0.830631, 1.4955, 1.227506], [4.231152, 1.4955, 5.855938], [7.631673, 1.4955, 10.48437], [9.8053, 0.0, 3.434029], [13.205821, 0.0, 8.062461], [16.606342, 0.0, 12.690893], [2.484956, 1.4955, 3.448202], [5.885477, 1.4955, 8.076634], [9.285998, 1.4955, 12.705066], [5.045554, 0.0, 3.590169], [8.446075, 0.0, 8.218601], [11.846596, 0.0, 12.847033], [12.34493, 1.4955, 3.650314], [15.745451, 1.4955, 8.278746], [4.615617, 1.4955, 12.907178], [14.651813, 0.0, 3.663766], [3.521979, 0.0, 8.292198], [6.9225, 0.0, 12.92063], [7.463234, 1.4955, 3.630323], [10.863755, 1.4955, 8.258755], [14.264276, 1.4955, 12.887187], [4.983233, 0.0, 0.006579], [8.383754, 0.0, 4.635011], [11.784275, 0.0, 9.263443], [12.187072, 1.4955, 0.017286], [1.057238, 1.4955, 4.645718], [4.457759, 1.4955, 9.27415], [12.986384, 0.0, 4.624654], [16.386905, 0.0, 9.253086], [5.257071, 0.0, 13.881518], [5.713188, 1.4955, 4.613588], [9.113709, 1.4955, 9.24202], [12.51423, 1.4955, 13.870452], [14.468438, 0.0, 1.803399], [3.338604, 0.0, 6.431831], [6.739125, 0.0, 11.060263], [7.278857, 1.4955, 1.768512], [10.679378, 1.4955, 6.396944], [14.079899, 1.4955, 11.025376], [3.368653, 0.0, 2.856913], [6.769174, 0.0, 7.485345], [10.169695, 0.0, 12.113777], [10.691898, 1.4955, 2.849924], [14.092419, 1.4955, 7.478356], [2.962585, 1.4955, 12.106788], [13.451294, 0.0, 14.860413], [16.851429, 0.0, 19.421905], [5.721209, 0.0, 23.983397], [6.231849, 1.4955, 14.840976], [9.631984, 1.4955, 19.402468], [13.032119, 1.4955, 23.96396], [8.607554, 0.0, 14.842239], [12.007689, 0.0, 19.403731], [15.407824, 0.0, 23.965223], [15.790417, 1.4955, 14.856494], [4.660197, 1.4955, 19.417986], [8.060332, 1.4955, 23.979478], [3.837846, 0.0, 15.045283], [7.237981, 0.0, 19.606775], [10.638116, 0.0, 24.168267], [11.022275, 1.4955, 15.093304], [14.42241, 1.4955, 19.654796], [17.822545, 1.4955, 24.216288], [5.44007, 0.0, 17.278591], [8.840205, 0.0, 21.840083], [12.24034, 0.0, 26.401575], [12.710023, 1.4955, 17.261008], [16.110158, 1.4955, 21.8225], [19.510293, 1.4955, 26.383992], [15.251934, 0.0, 17.514483], [18.652069, 0.0, 22.075975], [7.521849, 0.0, 26.637467], [8.006419, 1.4955, 17.475204], [11.406554, 1.4955, 22.036696], [14.806689, 1.4955, 26.598188], [10.337576, 0.0, 17.427217], [13.737711, 0.0, 21.988709], [17.137846, 0.0, 26.550201], [17.584228, 1.4955, 17.484909], [6.454008, 1.4955, 22.046401], [9.854143, 1.4955, 26.607893], [15.127455, 0.0, 13.896012], [3.997235, 0.0, 18.457504], [7.39737, 0.0, 23.018996], [7.904349, 1.4955, 13.899646], [11.304484, 1.4955, 18.461138], [14.704619, 1.4955, 23.02263], [8.681196, 0.0, 18.412295], [12.081331, 0.0, 22.973787], [15.481466, 0.0, 27.535279], [15.897139, 1.4955, 18.467047], [19.297274, 1.4955, 23.028539], [2.295441, 1.4955, 0.020259], [10.205827, 0.0, 15.621462], [13.605962, 0.0, 20.182954], [17.006097, 0.0, 24.744446], [17.461994, 1.4955, 15.617813], [6.331774, 1.4955, 20.179305], [9.731909, 1.4955, 24.740797], [13.609873, 0.0, 16.717535], [17.010008, 0.0, 21.279027], [5.879788, 0.0, 25.840519], [6.342943, 1.4955, 16.708903], [9.743078, 1.4955, 21.270395], [13.143213, 1.4955, 25.831887]]}, "structure_after_relaxing_A": {"symbols": ["O", "O", "O", "O", "O", "O", "O", "O", "O", "O", "O", "O", "O", "O", "O", "O", "O", "O", "O", "O", "O", "O", "O", "O", "O", "O", "O", "O", "O", "O", "O", "O", "O", "O", "O", "O", "Al", "Al", "Al", "Al", "Al", "Al", "Al", "Al", "Al", "Ga", "Ga", "Ga", "Ga", "Ga", "Ga", "Ga", "Ga", "Ga", "Ga", "Ga", "Ga", "Ga", "Ga", "Ga", "O", "O", "O", "O", "O", "O", "O", "O", "O", "O", "O", "O", "O", "O", "O", "O", "O", "O", "O", "O", "O", "O", "O", "O", "O", "O", "O", "O", "O", "O", "O", "O", "O", "O", "O", "O", "Al", "Al", "Al", "Al", "Al", "Al", "Al", "Al", "Al", "Al", "Al", "Al", "Al", "Al", "Al", "Ga", "Ga", "Ga", "Ga", "Ga", "Ga", "Ga", "Ga", "Ga"], "cell": [[14.530355, 0.0, 0.0], [0.0, 2.991, 0.0], [5.871613, 0.0, 27.569772]], "positions": [[3.262744, -0.0, 0.997772], [6.710191, 0.0, 5.623185], [10.110597, -0.0, 10.243189], [10.539601, 1.4955, 0.964433], [13.926839, 1.4955, 5.611035], [2.797606, 1.4955, 10.238218], [12.852193, 0.0, 0.966844], [1.704563, 0.0, 5.60735], [5.106615, 0.0, 10.238948], [5.613137, 1.4955, 0.983791], [9.035354, 1.4955, 5.588551], [12.430551, 1.4955, 10.214632], [8.167589, -0.0, 1.178315], [11.569566, 0.0, 5.81119], [14.969773, -0.0, 10.435538], [0.880811, 1.4955, 1.2062], [4.231152, 1.4955, 5.855938], [7.628533, 1.4955, 10.478039], [9.804423, -0.0, 3.423774], [13.205821, 0.0, 8.062461], [16.610015, -0.0, 12.68674], [2.486653, 1.4955, 3.455901], [5.885477, 1.4955, 8.076634], [9.284073, 1.4955, 12.680001], [5.043229, -0.0, 3.590022], [8.446075, 0.0, 8.218601], [11.832243, -0.0, 12.854001], [12.341168, 1.4955, 3.648794], [15.745451, 1.4955, 8.278746], [4.625444, 1.4955, 12.899843], [14.653459, -0.0, 3.650034], [3.521979, 0.0, 8.292198], [6.938984, 0.0, 12.924854], [7.462786, 1.4955, 3.629963], [10.863755, 1.4955, 8.258755], [14.25452, 1.4955, 12.871971], [4.946589, -0.0, 0.039632], [8.383754, 0.0, 4.635011], [11.781376, -0.0, 9.257642], [12.196108, 1.4955, 0.001544], [1.057238, 1.4955, 4.645718], [4.460535, 1.4955, 9.274841], [12.985105, -0.0, 4.617012], [16.386905, 0.0, 9.253086], [5.274471, 0.0, 13.868161], [5.712484, 1.4955, 4.613538], [9.113709, 1.4955, 9.24202], [12.489382, 1.4955, 13.878297], [14.500742, 0.0, 1.779837], [3.338604, 0.0, 6.431831], [6.743618, 0.0, 11.065065], [7.276681, 1.4955, 1.767891], [10.679378, 1.4955, 6.396944], [14.076097, 1.4955, 11.013935], [3.364511, -0.0, 2.860925], [6.769174, 0.0, 7.485345], [10.165482, -0.0, 12.100793], [10.693191, 1.4955, 2.839507], [14.092419, 1.4955, 7.478356], [2.969383, 1.4955, 12.102152], [13.500428, 0.0, 14.855156], [16.851429, 0.0, 19.421905], [5.721559, 0.0, 23.99265], [6.217731, 1.4955, 14.859651], [9.631984, 1.4955, 19.402468], [13.031604, 1.4955, 23.964804], [8.58716, -0.0, 14.857414], [12.007689, 0.0, 19.403731], [15.406781, -0.0, 23.962634], [15.814015, 1.4955, 14.831346], [4.660197, 1.4955, 19.417986], [8.065625, 1.4955, 23.982015], [3.840653, 0.0, 15.049639], [7.237981, 0.0, 19.606775], [10.638058, 0.0, 24.171357], [10.968605, 1.4955, 15.114636], [14.42241, 1.4955, 19.654796], [17.823902, 1.4955, 24.221493], [5.44094, 0.0, 17.288696], [8.840205, 0.0, 21.840083], [12.24009, 0.0, 26.404652], [12.707099, 1.4955, 17.251111], [16.110158, 1.4955, 21.8225], [19.514522, 1.4955, 26.412256], [15.25342, 0.0, 17.514314], [18.652069, 0.0, 22.075975], [7.539532, 0.0, 26.632015], [8.009842, 1.4955, 17.478035], [11.406554, 1.4955, 22.036696], [14.799568, 1.4955, 26.604987], [10.335328, 0.0, 17.440858], [13.737711, 0.0, 21.988709], [17.124694, -0.0, 26.547748], [17.584765, 1.4955, 17.484925], [6.454008, 1.4955, 22.046401], [9.867154, 1.4955, 26.622416], [15.166751, 0.0, 13.860343], [3.997235, 0.0, 18.457504], [7.400675, 0.0, 23.024848], [7.895784, 1.4955, 13.916217], [11.304484, 1.4955, 18.461138], [14.702212, 1.4955, 23.021981], [8.682004, 0.0, 18.42063], [12.081331, 0.0, 22.973787], [15.46476, -0.0, 27.550485], [15.897972, 1.4955, 18.467043], [19.297274, 1.4955, 23.028539], [2.321402, 1.4955, 0.014911], [10.173239, -0.0, 15.643767], [13.605962, 0.0, 20.182954], [17.002117, -0.0, 24.741779], [17.465364, 1.4955, 15.617835], [6.331774, 1.4955, 20.179305], [9.736191, 1.4955, 24.752474], [13.613704, -0.0, 16.713103], [17.010008, 0.0, 21.279027], [5.885755, 0.0, 25.854554], [6.342216, 1.4955, 16.720032], [9.743078, 1.4955, 21.270395], [13.139108, 1.4955, 25.835515]]}}, "run_times": ["r²SCAN relaxation of a strained layer in the DFT code, 2 runs (20 atoms): 47 to 56 s each on 16 vCPUs (AMD EPYC, Intel Xeon).", "r²SCAN bands and permittivity of a strained layer in the DFT code, 2 runs (20 atoms): 48 to 59 s each on 16 vCPUs (AMD EPYC).", "r²SCAN, HSE06, dielectric-dependent hybrid and spin–orbit levels of a strained layer in the DFT code, 2 runs (20 atoms): 63 to 89 s each on 16 vCPUs (AMD EPYC, Intel Xeon).", "r²SCAN relaxation of the superlattice (120 atoms): 126 s on 16 vCPUs (Intel Xeon)."]}